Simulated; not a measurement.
{"formula": "CsAgBiBr5", "space_group": "C2/c", "property": "orbital make-up of the electronic states", "method": {"name": "r²SCAN+rVV10, with Löwdin's projections of the states", "program": "our DFT code", "known_error": "In our tests on 61 crystals, our DFT code and VASP agreed within 0.05 eV on a centre and 1 point on a share nine times in ten, but another choice of orbitals often changes a share by 10 to 60% of itself, and typically moves a centre by 0.1 eV, or by 0.3 for an early metal's d and 0.7 for a metal's p."}, "notes": ["Our DFT code projects the states on free atoms' orbitals, made orthogonal by Löwdin's method, and our own script averages over energy, so counts and shares are approximate.", "A shell's centre is the mean energy of the middle 80% of its filled states, over all its element's atoms, and its marks are the means around their 10% and 90% points. Its count includes its share of the bonds, so a formally empty shell has one too.", "Energies are from the valence-band top, and states are counted down to −12 eV, or −17 for Cs 5p, Bi 6s, Bi 6p and Br 4p. A shell may have gaps between its marks, so its centre is a mean and needn't be a level. Weight in a distant band can pull a mark far out, and the centre too.", "The shares of the highest filled and the lowest empty state are means over any states that are degenerate with them. Those within 0.3 eV can differ, since a flatter band nearby can outweigh that state.", "The rest of the states lies in shells that aren't named, such as most elements' outer s, or in no orbital, as between the atoms. Most metals' empty p shells aren't projected on, so their neighbours' counts and shares take in part of that weight.", "The empty d shell of Cs isn't projected on, so the other atoms' shares take in part of that weight.", "These states are calculated without spin–orbit coupling, which would split Bi 6p, Br 4p and Cs 5p.", "The remaining notes are on the crystal's structure and ground state.", "r²SCAN+rVV10 puts Cu's and Ag's filled d levels too high, so such a compound's gap is typically 1 to 2 eV too narrow, and can close.", "With spin–orbit coupling a gap in r²SCAN+rVV10 is usually too narrow, so it needn't be nearer the real one than the gap without."], "structure": {"cell": {"a": 9.159, "b": 12.842, "c": 10.533, "beta": 108.25}, "sites": [["Cs", "4e", 0, 0.3625, 0.25], ["Ag", "4e", 0, 0.6805, 0.25], ["Bi", "4a", 0, 0, 0], ["Br", "4e", 0, 0.0846, 0.25], ["Br", "8f", 0.1123, 0.2029, 0.5925], ["Br", "8f", 0.1918, 0.4256, 0.9597]], "relaxed_in": "r²SCAN+rVV10", "starting_structure": "a calculated one from the Alexandria database"}, "values": {"filled_shells": {"Cs 5p": {"electrons_per_atom": 6.0, "centre_eV": -6.93, "lower_mark_eV": -7.0, "upper_mark_eV": -6.8}, "Ag 4d": {"electrons_per_atom": 9.9, "centre_eV": -1.91, "lower_mark_eV": -3.1, "upper_mark_eV": -0.4}, "Bi 6s": {"electrons_per_atom": 2.0, "centre_eV": -9.77, "lower_mark_eV": -13.0, "upper_mark_eV": -3.2}, "Bi 6p": {"electrons_per_atom": 2.0, "centre_eV": null, "lower_mark_eV": null, "upper_mark_eV": -2.0}, "Br 4p": {"electrons_per_atom": 5.5, "centre_eV": -1.81, "lower_mark_eV": -3.6, "upper_mark_eV": -0.5}}, "shares_within_0.3_eV_of_the_valence_band_top_percent": {"Br 4p": 64, "Ag 4d": 31, "Bi 6s": 3, "Bi 6p": 1, "the rest": 2}, "shares_within_0.3_eV_of_the_conduction_band_bottom_percent": {"Bi 6p": 65, "Br 4p": 19, "the rest": 16}, "shares_of_the_highest_filled_state_percent": {"Br 4p": 64, "Ag 4d": 31, "Bi 6s": 3, "the rest": 1}, "shares_of_the_lowest_empty_state_percent": {"Bi 6p": 65, "Br 4p": 14, "the rest": 21}}, "ground_state": {"method": "r²SCAN+rVV10", "program": "our DFT code", "energy_above_hull_meV_per_atom": 57, "magnetic_order": "none"}, "notes_on_the_results": {"notes": ["Part of Bi 6p lies far down, among the s bands, which pull its lower mark down to −12.9 eV, and can pull its centre too, which comes out at −4.32 eV, so neither is given as a value.", "The highest energy at which Cs 5p holds most of the states is −6.83 eV, and the next band begins 2.20 eV above that."]}, "run_times": {"this_property": ["Our DFT code, r²SCAN+rVV10 single point with density of states (16 atoms, 48 k-points, 384-point k-mesh for the density of states): 83 s on 16 vCPUs (Intel Xeon)."]}}